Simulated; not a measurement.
{"formula": "RuAl", "space_group": "Pm-3m", "property": "the elastic constants, and the bulk, shear and Young's moduli", "method": {"name": "small strains, starting from the crystal as relaxed in r²SCAN", "program": "our DFT code", "run_in": "r²SCAN", "as_run": ["Our DFT code strained the relaxed crystal, in r²SCAN."], "in_general": "The cell is strained slightly along each independent direction, its atoms are relaxed, and the elastic constants are read from the stresses, in the ground state's own method and magnetic order. The moduli are Hill's means for a dense polycrystal at 0 K. They say how a perfect crystal gives at first, and nothing of when it yields or breaks. Our DFT code, VASP or ABINIT gives the forces and stresses, and our own scripts fit the constants to them. Outside our DFT code they also relax the atoms, and they correct VASP's stress for its cutoff."}, "notes": ["Our DFT code strained the relaxed crystal, in r²SCAN."], "structure": {"cell": {"a": 2.982}, "sites": [["Ru", "1a", 0, 0, 0], ["Al", "1b", 0.5, 0.5, 0.5]], "relaxed_in": "r²SCAN", "starting_structure": "a measured one from the Crystallography Open Database"}, "values": {"bulk_modulus_in_GPa": 223, "shear_modulus_in_GPa": 116, "Young's_modulus_in_GPa": 297}, "notes_on_the_results": {"notes": ["Elastic constants in GPa (atoms relaxed under strains of about 2%): C₁₁ = 347, C₁₂ = 160, C₄₄ = 134.", "A polycrystal, by Hill's mean: bulk modulus 223 GPa, shear modulus 116 GPa, Young's modulus 297 GPa, Poisson's ratio 0.28."]}, "run_times": {"this_calculation": ["Our DFT code, r²SCAN relaxation in a fixed cell for the elastic constants, 2 runs (2 atoms, 27×27×27 k-mesh, 1 step): 17 s each on 16 vCPUs (AMD EPYC)."]}}